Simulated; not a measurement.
{"formula": "Ga2Te2S", "space_group": "Cc", "property": "Bader charges", "method": {"name": "r²SCAN+rVV10, with Bader's analysis of the density", "program": "our DFT code", "known_error": "In our tests on over 100 crystals, our DFT code's and VASP's mean charges of an element differed by 0.01 e in the median, and by about 0.3 e at most, in perchlorates, where our DFT code's match a calculation with all the electrons."}, "notes": ["Sites are numbered by element in the order of the structure's list, and are given only where an element's atoms differ by 0.05 e or more.", "A Bader charge is not an oxidation state: in a salt it's usually smaller, and in an alloy it also counts how the atoms share the space.", "Our own script averages the atoms' charges, and gives any maximum of the density on a bond between two like atoms of a non-metal or metalloid to those atoms.", "The values leave out spin–orbit coupling.", "The remaining notes are on the crystal's structure and ground state.", "Without spin–orbit coupling, a narrow gap in r²SCAN+rVV10 of a compound of Sb, Te, Hg or Tl can be too wide as well as too narrow."], "values": {"mean_charges_e": {"Ga": 0.89, "Te": -0.43, "S": -0.9}, "charges_of_unlike_sites_e": {"Ga1": 0.96, "Ga2": 0.81}, "mean_basin_volumes_Å3": {"Ga": 16.1, "Te": 37.9, "S": 28.7}}, "structure": {"cell": {"a": 12.154, "b": 6.879, "c": 7.505, "beta": 119.36}, "sites": [["Ga", "4a", 0, 0.0783, 0], ["Ga", "4a", 0.1486, 0.4117, 0.468], ["Te", "4a", 0.2884, 0.373, 0.8697], ["Te", "4a", 0.4371, 0.086, 0.3419], ["S", "4a", 0.1157, 0.0832, 0.3632]], "relaxed_in": "r²SCAN+rVV10", "starting_structure": "a calculated one from the Open Quantum Materials Database"}, "ground_state": {"method": "r²SCAN+rVV10", "program": "our DFT code", "energy_above_hull_meV_per_atom": 67, "magnetic_order": "none"}, "notes_on_the_results": {"notes": ["The remaining notes are on the crystal's structure and ground state.", "Another structure of this formula, one from OQMD in space group Cc too but with its atoms arranged differently, lies 35 meV per atom below the crystal."]}, "run_times": {"this_property": ["Our DFT code, r²SCAN+rVV10 single point with Bader charges (10 atoms, 144 k-points): 20 s on 16 vCPUs (Intel Xeon)."]}}